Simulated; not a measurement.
{"series": "Fluorite oxides with 6 Er on cation sites and 3 anion vacancies, in a cell of 32 formula units, stress-free", "what_changes": "the host", "about": "These values are gathered from the members' own records, and the series may have further members that aren't given here. A pair of members is compared in the methods that have both. The methods disagree on it if two put it in opposite orders, each by more than any stated margin, and it's otherwise too close to tell if one is within that margin. Signs are counted likewise. A percentage is null where the mean size is within the margin. Agreement between methods doesn't show that they're right.", "quantities": [{"quantity": "the monoclinic (P2₁/c) phase's energy over the polar phase's, in meV per formula unit"}, {"quantity": "the tetragonal (P4₂/nmc) phase's energy over the polar phase's, in meV per formula unit"}, {"quantity": "the polar phase's gap, in eV", "methods_and_checks": ["DFT, from structures that the learned potential PET-MAD proposed. Each semilocal functional has its own relaxations, and any other method is a single point on those of r²SCAN+rVV10. The gap counts a defect's level. The nearest checks against measurements follow. The HSE06 gap, against a film of Hf0.5Zr0.5O2: 6% too high on 1 value (mark 10%). This met our marks."], "members": [{"member": "Hf0.5Zr0.5O2", "note": "Its own record lists a doubt. The cell that is listed as the polar phase is strongly distorted, and lies 25% of the way to the antipolar phase. Of two searches for the stress-free polar phase, before any neutral vacancy was added, the less distorted cell was kept, which lay 25% of the way to another phase or variant. The other, at 38%, was 22 meV per formula unit lower in r²SCAN+rVV10.", "r²SCAN+rVV10": 4.28, "r²SCAN": 4.31, "PBEsol": 3.78, "LDA": 3.78, "HSE06": 5.37}, {"member": "HfO2", "note": "The polar phase isn't kept in LDA. Its own record lists a doubt. The cell that is listed as the polar phase is strongly distorted, and lies 41% of the way to the tetragonal phase.", "r²SCAN+rVV10": 4.4, "r²SCAN": 4.45, "PBEsol": 3.92, "HSE06": 5.56}, {"member": "ZrO2", "note": "The polar phase isn't kept in LDA. Its own record lists a doubt. The cell that is listed as the polar phase is strongly distorted, and lies 38% of the way to the tetragonal phase. Of two searches for the stress-free polar phase, before any neutral vacancy was added, the less distorted cell was kept, which lay 38% of the way to another phase or variant. The other, at 40%, was 6 meV per formula unit lower in r²SCAN+rVV10.", "r²SCAN+rVV10": 3.9, "r²SCAN": 3.95, "PBEsol": 3.5, "HSE06": 5.02}], "agreement": {"margin": 0.03, "all methods": {"on_each_member's_sign": {"agree": 3, "disagree": 0}, "on_each_pair's_order": {"agree": 3, "disagree": 0}}, "r²SCAN against r²SCAN+rVV10": {"on_each_member's_sign": {"agree": 3, "disagree": 0}, "on_each_pair's_order": {"agree": 3, "disagree": 0}, "mean_difference": 0.0433, "mean_absolute_difference_as_percent_of_the_mean_size": 1.0, "mean_absolute_difference_in_changes_between_members_as_percent_of_their_mean_size": 4.0}, "PBEsol against r²SCAN+rVV10": {"on_each_member's_sign": {"agree": 3, "disagree": 0}, "on_each_pair's_order": {"agree": 3, "disagree": 0}, "mean_difference": -0.46, "mean_absolute_difference_as_percent_of_the_mean_size": 11.0, "mean_absolute_difference_in_changes_between_members_as_percent_of_their_mean_size": 20.0}, "HSE06 against r²SCAN+rVV10": {"on_each_member's_sign": {"agree": 3, "disagree": 0}, "on_each_pair's_order": {"agree": 3, "disagree": 0}, "mean_difference": 1.12, "mean_absolute_difference_as_percent_of_the_mean_size": 26.8, "mean_absolute_difference_in_changes_between_members_as_percent_of_their_mean_size": 14.0}}}]}